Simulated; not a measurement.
{"material": "Im-3m Li(111) on P6/mmm NdGa₂(0001)", "family": "joints between two conductors", "design": {"substrate": "NdGa2", "film": "Li", "fit": 1}, "method": "One abrupt interface between two stoichiometric slabs in vacuum, at 0 K, with the film strained to the substrate. Indices are on the axes of each space group's standard setting. Each crystal was relaxed beforehand in r²SCAN+rVV10 in VASP. The learned potential PET-MAD ranked its faces and endings, and with D3 chose the arrangement, and but for magnetic metals and some other magnets set the film's thinning and inner displacements and each slab's far face, which DFT holds as they are. r²SCAN+rVV10 in our DFT code (PAW, 480 eV, dipole correction) relaxed up to 6 Å on each side of the interface, and the same atoms of each slab alone, for up to three pairs of endings. The values are those of the pair with the highest work of separation less the cost of its two cuts, which is the potential's less what the bare slabs gain in DFT.", "check_against_measurements": {"summary": "The works were compared with published values for 30 pairs. The 6 pairs of solid elements, whose values rest on estimated surface energies, were 0.27 J/m² off (root mean square), but the 24 of a metal on a carbide, nitride or boride, mostly measured as liquid drops and then raised by 28% (the median by which the solid metals' calculated surface energies exceed their liquids' measured surface tensions), were 1.3 J/m² too high on average, and their differences hardly beat predicting none (1.15 against 1.26 J/m²). The work functions of 41 faces, nearly all of elements, were 0.31 eV off, and 0.11 eV too low on average. Works between other compounds, and the distance, are unchecked. About a fifth of the library was added after this comparison: most of its magnets, ordered alloys and semimetals, every crystal of over 24 atoms, and those with Pr, Nd or a noble gas.", "properties": {"work of separation": {"bar": "missed, with an error in a change of 1.18 J/m², against a bar of 0.45 and 1.44 for predicting no change", "least_change_taken_as_resolved": "1.45 J/m²"}, "contact potential": {"bar": "missed, with an error in a change of 0.41 eV, against a bar of 0.30 and 0.82 for predicting no change", "least_change_taken_as_resolved": "0.45 eV"}}}, "warnings": ["The 4f electrons of Nd are held in the core, as for a trivalent atom, by pslibrary's PAW files with an added f projector that was set by agreement with VASP.", "Nothing tests how far the two crystals would react in time, or whether this interface could be grown. Other faces, endings or oxygen contents can give very different values."], "caution": "Some of these results are doubtful; see the notes after them.", "substrate": {"formula": "NdGa2", "space_group": "P6/mmm", "lattice_lengths_A": [4.232, 4.232, 4.293], "face": "(0001)", "cells_in_the_ending": 1, "outer_planes_before_relaxing": "Ga₂, Nd at 2.1 Å", "on_the_relaxed_bare_face": "each element's outermost atom lies at a depth of 0.0 Å for Ga and 1.9 Å for Nd", "bare_work_function_eV": 4.36}, "film": {"formula": "Li", "space_group": "Im-3m", "lattice_lengths_A": [3.474, 3.474, 3.474], "face": "(111)", "cells_in_the_ending": 1, "outer_planes_before_relaxing": "Li, Li at 1.0 Å, Li at 2.0 Å", "note": "The lattice lengths are the unstrained crystal's, and the bare levels the strained film's.", "bare_work_function_eV": 2.92}, "fit": "3 cells of Li(111) on 4 of NdGa₂(0001), with [11-2] along [11-20], in 62.0 Å² and 72 atoms; the film is strained by −0.5% and −0.5% in the plane and +0.4% along its normal", "values": {"work_of_separation_J_per_m2": 2.23, "shortest_distance_across_A": 2.6, "contact_potential_eV": -1.44}, "standard_errors": {}, "definitions": {"work_of_separation_J_per_m2": "The energy to part the interface into two relaxed slabs, with the film still strained.", "shortest_distance_across_A": "The shortest distance between an atom of the substrate and one of the film.", "contact_potential_eV": "The film's work function less the substrate's, on the bare faces that join."}, "search": ["the learned potential PET-MAD, with D3's dispersion, relaxed 32 placings of 2 pairs of endings, and has a work of separation of 2.35 J/m² for this one", "NdGa₂ ends, before relaxing and in one cell of its face, in Ga₂, Nd at 2.1 Å", "the potential has no spin, and was given La in place of Nd"], "other_endings": ["in the same DFT with NdGa₂ ending in Nd, Ga₂ at 2.1 Å, which ranks 1.01 J/m² behind: contact potential −0.68 eV and work of separation 1.16 J/m², with a bare work function of 3.60 eV for NdGa₂ and Li–Nd nearest across (its joined cell's furthest atom, of Li, moved 0.55 Å)"], "bonding": "shortest distance across 2.60 Å (Li–Ga, the film's atom first); contacts within 1.17 times their covalent radii and 0.7 Å of both atoms' shortest: Li–Ga 40.3 per nm² at 2.60–2.92 Å, Li–Nd 1.6 per nm² at 3.29 Å", "structure": {"cell_A": [[8.464, 0.0, 0.0], [-4.232, 7.33, 0.0], [0.0, 0.0, 38.4]], "symbols": "Nd Ga Ga Nd Ga Ga Nd Ga Ga Nd Ga Ga Nd Ga Ga Nd Ga Ga Nd Ga Ga Nd Ga Ga Nd Ga Ga Nd Ga Ga Nd Ga Ga Nd Ga Ga Li Li Li Li Li Li Li Li Li Li Li Li Li Li Li Li Li Li Li Li Li Li Li Li Li Li Li Li Li Li Li Li Li Li Li Li", "substrate_atoms": 36, "positions_from_the_learned_potential_A": [[0.0, 0.0, 7.7], [0.0, 2.44, 9.68], [2.12, 1.22, 9.65], [-4.22, 7.33, 12.0], [0.0, 2.44, 14.22], [2.12, 1.22, 14.22], [-4.21, 7.33, 16.38], [0.02, 2.43, 18.35], [2.11, 1.26, 19.06], [-2.11, 3.67, 7.7], [-2.11, 6.1, 9.68], [0.0, 4.88, 9.65], [-2.11, 3.66, 12.0], [-2.12, 6.11, 14.22], [0.0, 4.89, 14.22], [-2.11, 3.66, 16.42], [-2.12, 6.09, 19.01], [-0.01, 4.86, 18.72], [4.23, 0.0, 7.7], [4.24, 2.44, 9.68], [6.35, 1.22, 9.65], [0.01, 7.33, 12.0], [4.23, 2.44, 14.22], [6.35, 1.22, 14.22], [-0.02, 7.33, 16.46], [4.22, 2.47, 18.66], [6.35, 1.24, 18.81], [2.12, 3.67, 7.7], [2.12, 6.1, 9.68], [4.24, 4.88, 9.65], [2.12, 3.66, 12.0], [2.12, 6.11, 14.22], [4.23, 4.89, 14.22], [2.12, 3.68, 16.41], [2.12, 6.1, 18.87], [4.24, 4.91, 18.36], [-0.7, 4.94, 30.7], [0.71, 2.5, 29.35], [2.12, 4.93, 28.68], [-0.7, 4.93, 27.66], [0.72, 2.49, 26.53], [2.12, 4.93, 25.65], [-0.6, 4.77, 24.61], [0.86, 2.24, 23.68], [2.07, 4.76, 22.81], [-0.56, 5.18, 21.56], [0.13, 2.36, 21.0], [2.09, 3.76, 19.94], [7.76, 0.05, 30.7], [4.95, 4.94, 29.35], [2.12, 0.05, 28.68], [7.77, 0.05, 27.66], [4.95, 4.93, 26.53], [2.12, 0.04, 25.65], [7.56, 0.05, 24.4], [5.11, 5.2, 23.66], [1.86, 0.09, 21.9], [6.54, 0.07, 21.54], [4.38, 5.06, 21.01], [-0.0, 0.02, 19.71], [3.53, 2.5, 30.7], [4.95, 0.05, 29.35], [6.35, 2.49, 28.68], [3.54, 2.49, 27.66], [4.95, 0.04, 26.53], [6.35, 2.48, 25.65], [3.64, 2.68, 24.56], [4.49, 0.04, 23.61], [6.34, 2.68, 22.87], [3.76, 2.23, 21.52], [4.27, 0.01, 19.95], [6.3, 3.57, 19.95]], "relaxed_positions_A": [[0.0, 0.0, 7.7], [0.0, 2.44, 9.68], [2.12, 1.22, 9.65], [-4.22, 7.33, 12.0], [0.0, 2.44, 14.22], [2.12, 1.22, 14.22], [-4.21, 7.33, 16.33], [0.01, 2.44, 18.28], [2.11, 1.25, 18.79], [-2.11, 3.67, 7.7], [-2.11, 6.1, 9.68], [0.0, 4.88, 9.65], [-2.11, 3.66, 12.0], [-2.12, 6.11, 14.22], [0.0, 4.89, 14.22], [-2.12, 3.66, 16.34], [-2.12, 6.09, 18.75], [-0.03, 4.87, 18.49], [4.23, 0.0, 7.7], [4.24, 2.44, 9.68], [6.35, 1.22, 9.65], [0.01, 7.33, 12.0], [4.23, 2.44, 14.22], [6.35, 1.22, 14.22], [-0.03, 7.32, 16.38], [4.22, 2.45, 18.46], [6.34, 1.23, 18.53], [2.12, 3.67, 7.7], [2.12, 6.1, 9.68], [4.24, 4.88, 9.65], [2.12, 3.66, 12.0], [2.12, 6.11, 14.22], [4.23, 4.89, 14.22], [2.11, 3.67, 16.34], [2.11, 6.11, 18.53], [4.23, 4.89, 18.31], [-0.68, 4.93, 30.72], [0.74, 2.48, 29.37], [2.15, 4.92, 28.7], [-0.67, 4.92, 27.68], [0.74, 2.48, 26.54], [2.15, 4.92, 25.67], [-0.58, 4.75, 24.53], [0.92, 2.21, 23.65], [2.09, 4.79, 22.79], [-0.49, 5.15, 21.39], [0.2, 2.31, 20.97], [2.1, 3.82, 19.83], [7.79, 0.04, 30.72], [4.97, 4.93, 29.37], [2.15, 0.03, 28.7], [7.79, 0.03, 27.68], [4.97, 4.92, 26.54], [2.15, 0.03, 25.67], [7.56, 0.04, 24.3], [5.14, 5.23, 23.66], [1.93, 0.05, 21.77], [6.47, 0.1, 21.37], [4.46, 5.08, 21.0], [-0.02, 0.01, 19.62], [3.56, 2.49, 30.72], [4.97, 0.04, 29.37], [6.38, 2.48, 28.7], [3.56, 2.48, 27.68], [4.97, 0.03, 26.54], [6.38, 2.47, 25.67], [3.66, 2.67, 24.5], [4.48, 0.04, 23.56], [6.36, 2.7, 22.82], [3.8, 2.24, 21.37], [4.26, -0.0, 19.79], [6.32, 3.53, 19.82]], "largest_force_eV_per_A": 0.032}, "notes_on_the_results": {"warnings": ["The joined cell has rearranged, moving an atom of Li in Li by 2.2 Å, and another search could end elsewhere."]}, "run_times": ["structure search with the learned potential PET-MAD and D3 (72 atoms): 121 s on 16 vCPUs (AMD EPYC).", "r²SCAN+rVV10 relaxation of a slab in our DFT code, 3 runs (36 to 72 atoms): 30 to 99 s each on 16 vCPUs (AMD EPYC).", "r²SCAN+rVV10 single point of a slab in our DFT code, 3 runs (36 to 72 atoms): 12 to 76 s each on 16 vCPUs (AMD EPYC).", "r²SCAN+rVV10 relaxation of a slab in our DFT code, 2 runs (36 atoms): 189 to 191 s each on 16 vCPUs (AMD EPYC).", "r²SCAN+rVV10 single point of a slab in our DFT code, 2 runs (36 atoms): 76 to 122 s each on 16 vCPUs (AMD EPYC)."]}